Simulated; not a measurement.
{"material": "bilayer VFeTe₃", "family": "van der Waals bilayers", "design": {"layer": "VFeTe3"}, "method": "The DFT code. r²SCAN+rVV10 with PAW at 500 eV (700 eV for the lattice) and 0.1 eV of Gaussian smearing, on two layers in about 14 Å or more of vacuum. The lattice and atoms are relaxed, and again with the layers pressed up to 1.2 Å closer, and the lower minimum is kept. Then one layer is moved in steps of 0.1 to 0.25 Å, and the planes of atoms are nudged. Band gaps are found on a k-mesh, where any spin–orbit shift is r²SCAN's, and any shift to HSE06 is interpolated from a mesh that may be coarser.", "check_against_measurements": {"summary": "Against the shear modes of few-layer graphene, hBN and 18 stacks of chalcogenides, measured by Raman scattering or pump and probe, the mean shear stiffness was 38% off in a change between two of them, and it met the check's bar only without Bi₂Te₃ (Zhao et al., 2014), which had been set aside beforehand. It was too low in every case, and by 26 to 62% in the tellurides, among them MnBi₂Te₄ (Bartram et al., 2022), the only magnet or ternary, and one crystal's softer direction was threefold off (Froehlicher et al., 2017). Against breathing modes the normal stiffness was too low in 17 of 20 crystals, and most of its error is from Bi₂Te₃ and MnBi₂Te₄, whose measurements others contradict. The gap was 0.15 Å wider on average than 26 bulk crystals' (Crystallography Open Database), or 0.08 Å without the four whose outermost atoms are pnictogens. The work of separation missed its bar, and at 0.19 J/m² off in a change did no better than predicting none.", "properties": {"shear stiffness": {"bar": "met", "least_change_taken_as_resolved": "40%"}, "normal stiffness": {"bar": "missed, with an error in a change of 76% on all 20 crystals, against a bar of 28%, and 104% for predicting no change", "least_change_taken_as_resolved": "80%"}, "gap between the layers": {"bar": "missed, with an error in a change of 0.33 Å, against a bar of 0.15, and 0.64 for predicting no change", "least_change_taken_as_resolved": "0.35 Å"}}, "failed": {"work of separation": "an error in a change of 0.19 J/m², against a bar of 0.10 and 0.19 for predicting no change"}}, "no_result": "The electrons did not reach self-consistency.", "run_times": ["a step, with no result: 6,809 s on 16 vCPUs (Intel Xeon)."]}